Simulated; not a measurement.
{"step": "Ir(Cp)* → Ir* + (Cp)*", "covered_by": "O*, 6 in the cell, or 5.8 a nm²", "abbreviations": {"Cp": "cyclopentadienyl, C5H5"}, "face": "Ir(111)", "about": "Part of a network of reactions for the thermal atomic layer deposition of Ir on itself. The slab was cut from the crystal at rev-vdW-DF2's lattice (a = 3.859 Å), and is 11.1 Å thick, with its lowest 67% of atoms held. In rev-vdW-DF2's tests of this slab with Cl, CO and an adatom, a finer k-mesh than the energies' moved an energy of adsorption by up to 0.02 eV (1.0%), a wider cell (where the site was the same) by 0.05 eV (2.3%), and more held layers by 0.06 eV (2.9%), where the percentages are of those energies' mean size.", "method": "Plane-wave PAW DFT in our DFT code. rev-vdW-DF2 made the structures and vibrations, from starts that learned potentials proposed, and r²SCAN+rVV10, optB88-vdW and RPBE are single points on those structures. optB88-vdW is close kin to rev-vdW-DF2, so their agreement shows little. RPBE has no dispersion, so it binds large fragments too weakly, to the slab and to each other. A star marks what is adsorbed. Energies are electronic, with no zero-point energy unless they say so. PET-MAD ran with D3 dispersion. The slab is Ir96, with its lowest 64 atoms held, in a cell of 1.03 nm² by 30 Å, with a dipole correction. Its k-mesh is 2×2 shifted for structures and 3×3 shifted for energies, which are extrapolated from a Gaussian smearing of 0.2 eV. Each energy had a search for lower electronic states. rev-vdW-DF2's also tested for a magnet, and the other methods have spin only where it found one. In a bond or a structure the slab's atoms are marked (s) and the layer's (l), and z is from the slab's highest atom under the layer alone. Atoms count as bonded within 1.22 times the sum of their covalent radii plus 0.1 Å, and hollows of different stacking aren't told apart. Wavenumbers are with the slab held still, so by the reduced mass the stretch of a bond to one of its atoms is too low, by up to about half where that atom is much the lighter. The layer is held still too, so the stretch of a heavy atom's bond to one of its light atoms can be several times too low. The layer's copies are spectators, and whatever the equation names is added to them. Every structure has that same count, which stay whole on the slab but are arranged anew, and its energy is taken against the layer alone, as its own search arranged it, which needn't be the lowest way. What is added can squeeze the spectators into the rest of a small cell, which can cost more than on a wide face at this coverage. Only a metal atom that is added, bare or in a complex, may bond to spectators, and not if one of its ligands is their like. Any other bond to one counts as another species, and so as another step. Whether such a layer would form, or last at a process's temperature, isn't tested here. Each reactant and product is at its lowest found, in a cell of its own with the whole layer.", "the_layer_alone_in_rev-vdW-DF2": {"copies_by_their_bonds": {"O to 3 Ir": 6}}, "search": "The learned potential PET-MAD began 32 scans, tried tops in 160 further arrangements of the spectators, and refined the lowest. DFT tried 3 of its lowest paths, and a lower one may exist. Moves between sites, of the spectators too, are taken to be faster than the step.", "known_errors": ["Against 15 barriers of small molecules on Ru, Rh, Ir and NiAl, derived from measurements (three are those of functionals that match molecular beams, one of them RPBE), the mean absolute error was 0.41 eV (46% of the mean size) in rev-vdW-DF2, 0.50 (55%) in r²SCAN+rVV10, 0.35 (39%) in optB88-vdW and 0.16 (18%) in RPBE. On average rev-vdW-DF2 put the 7 from the gas 0.56 eV (77%) too low, the 5 splittings on the surface 0.29 eV (31%) too low and the 3 recombinations 0.28 eV (22%) too high. In rev-vdW-DF2, 29 differences between them of over 0.2 eV (0.87 on average) were 58% off, and 86% had the right sign. So rev-vdW-DF2 missed our pass mark (0.2 eV and 25%, with differences under 50% off and 85% right in sign). RPBE met it. Trends between faces are barely tested. No measured case had a halogen, a precursor or a large ligand, or was on Mo or a silicide.", "In all 26 whole reactions that were checked against tabulated enthalpies (of metal halides, carbonyls and RuO₄), all four methods put the way from the gaseous precursor to the film too far uphill, by a mean 1.6 to 1.9 eV a molecule (47% to 57% of the mean size). Their spread doesn't show this error, and how it's shared among the steps is unknown.", "That check is of clean faces. Among spectators only two values were checked, water's binding among O on Ru and CO's barrier to burning among O on Rh (with 0.44 of a layer, against the measured 0.5), and the mean absolute error was 0.18 eV (20% of the mean size) in rev-vdW-DF2, 0.33 (37%) in r²SCAN+rVV10, 0.18 (21%) in optB88-vdW and 0.27 (30%) in RPBE. These are too few for a pass.", "A lower arrangement may exist. A fragment that is no step's reactant has seldom had such a start.", "Of 161 random states and tops on covered faces, a search twice as long from another seed found one lower by over 0.1 eV for 29 (18%), by 1.12 eV at most, and only a higher one for 25. It found one for 1 of the 2 that had none.", "In 14 random cases with no spin in the narrower cells, VASP's r²SCAN+rVV10 gave the saddles' heights over their two ends within 0.008 eV of this program's on average (1.0% of their mean size), and 0.04 eV at worst."], "outcome": "The top is a saddle that was converged on DFT's forces, with a negative curvature along its mode. DFT relaxations from its two sides gave the structures before and after it. Those could stop at 0.05 eV/Å, so either may be a shelf and no true minimum. It's the highest point of a path of several stages, not all of which DFT followed.", "top_above_the_reactants_eV": {"covered": {"rev-vdW-DF2": 2.27, "r²SCAN+rVV10": 2.3, "optB88-vdW": 2.35, "RPBE": 3.18, "range": "0.91 eV, 36% of their mean size (0.08 eV without RPBE)"}, "clean": {"rev-vdW-DF2": 1.16, "r²SCAN+rVV10": 1.19, "optB88-vdW": 1.24, "RPBE": 1.9}}, "top_above_the_products_eV": {"covered": {"rev-vdW-DF2": 1.95, "r²SCAN+rVV10": 1.87, "optB88-vdW": 1.98, "RPBE": 2.15, "range": "0.28 eV, 14% of their mean size (0.11 eV without RPBE)"}, "clean": {"rev-vdW-DF2": 0.58, "r²SCAN+rVV10": 0.61, "optB88-vdW": 0.59, "RPBE": 0.63}}, "reaction_energy_eV": {"covered": {"rev-vdW-DF2": 0.32, "r²SCAN+rVV10": 0.43, "optB88-vdW": 0.37, "RPBE": 1.03, "range": "0.71 eV, 132% of their mean size (0.11 eV without RPBE)", "signs": "agree"}, "clean": {"rev-vdW-DF2": 0.58, "r²SCAN+rVV10": 0.58, "optB88-vdW": 0.65, "RPBE": 1.27}}, "rise_of_the_top_from_the_clean_face_eV": {"rev-vdW-DF2": 1.35, "r²SCAN+rVV10": 1.35, "optB88-vdW": 1.32, "RPBE": 1.59, "range": "0.27 eV, 19% of their mean size (0.03 eV without RPBE)", "signs": "agree"}, "rates": {"about": "By transition-state theory, at kT/h over the highest in free energy of the top and the two sides, with no tunnelling, diffusion or count of equivalent paths. Where two fragments meet, a constant is per site, and is to be multiplied by both coverages. The adsorbate's atoms vibrate harmonically on a rigid slab, with imaginary modes and those under 50 cm⁻¹ raised to that, which understates the entropy of what is loosely bound. They leave out the layer's own vibrations and the entropy of its arrangements.", "°C": [200, 300, 400], "forward": {"rev-vdW-DF2_zero_point_change_to_the_top_eV": -0.02, "rev-vdW-DF2_prefactor_over_the_top_at_300_°C_per_s": "3.8e+10", "log10_rate_constant_per_s": {"rev-vdW-DF2": [-13.3, -9.2, -6.3], "r²SCAN+rVV10": [-13.7, -9.5, -6.5], "optB88-vdW": [-14.2, -9.9, -6.9], "RPBE": [-23.0, -17.2, -13.1], "range": [9.7, 8.0, 6.8], "range_without_RPBE": [0.9, 0.7, 0.6]}}, "backward": {"rev-vdW-DF2_zero_point_change_to_the_top_eV": -0.03, "rev-vdW-DF2_prefactor_over_the_top_at_300_°C_per_s": "5.7e+12", "log10_rate_constant_per_s": {"rev-vdW-DF2": [-7.7, -4.1, -1.6], "r²SCAN+rVV10": [-6.8, -3.4, -0.9], "optB88-vdW": [-8.0, -4.3, -1.8], "RPBE": [-9.7, -5.8, -3.0], "range": [2.9, 2.4, 2.1], "range_without_RPBE": [1.2, 0.9, 0.9]}}}, "in_rev-vdW-DF2": {"apart": {"Ir(Cp)*": "Ir to 3 Ir", "Ir*": "Ir to 3 Ir; Ir to a spectator's O (×2)", "(Cp)*": "C to 1 Ir (×5)"}, "along_the_path": {"before": {"eV_against_the_top_on_the_structures_mesh": -0.64, "parting_Ir1–C6_Å": 2.02, "bonded": "Ir to 3 Ir; C to 1 Ir (×4)"}, "top": {"eV_against_the_top_on_the_structures_mesh": 0.0, "parting_Ir1–C6_Å": 3.11, "bonded": "Ir to 4 Ir; C to 1 Ir (×5)"}, "after": {"eV_against_the_top_on_the_structures_mesh": -0.25, "parting_Ir1–C6_Å": 3.5, "bonded": "Ir to 3 Ir; C to 1 Ir (×5)"}}, "at_the_top": {"bonds_to_the_slab_Å": {"Ir1–Ir(s)": [2.44, 2.48, 2.88, 2.99], "C2–Ir(s)": [2.27], "C4–Ir(s)": [2.2], "C6–Ir(s)": [2.19], "C8–Ir(s)": [2.29], "C10–Ir(s)": [2.14]}, "own_bonds_Å": {"C2–C4": 1.43, "C4–C6": 1.49, "C6–C8": 1.43, "C2–C10": 1.49, "C8–C10": 1.49}, "bader_charge_e": -0.03, "bader_charges_e": {"Ir1": -0.03, "C2": -0.08, "C4": -0.08, "C6": -0.08, "C8": -0.08, "C10": -0.09}, "work_function_eV": {"the_layer_alone": 6.13, "with_it": 4.83}, "wavenumbers_cm-1": "34i 96 137 158 165 187 328 365 383 577 620 755 762 805 835 856 908 925 941 950 963 1035 1049 1221 1246 1289 1336 1364 2980 3041 3080 3111 3114", "to_the_nearest_spectators_Å": ["H3–O(l) 2.24", "H9–O(l) 2.30", "H9–O(l) 2.90"], "structure_Å": "Ir1 0.00 0.00 1.87; C2 -1.93 4.40 2.08; H3 -2.91 4.72 2.43; C4 -1.46 3.06 2.14; H5 -2.03 2.23 2.57; C6 0.03 3.10 2.15; H7 0.64 2.32 2.63; C8 0.43 4.47 2.10; H9 1.39 4.84 2.45; C10 -0.77 5.34 1.98; H11 -0.80 6.28 2.54; Ir(s) -1.97 -1.26 0.01; Ir(s) 0.66 -1.37 -0.09; Ir(s) -0.75 1.06 -0.20; Ir(s) 1.92 1.08 0.01; Ir(s) -2.07 3.39 0.05; Ir(s) 0.63 3.42 0.07; Ir(s) -0.73 5.78 -0.11; O(l) -4.80 4.90 1.23; O(l) 3.35 4.91 1.24; O(l) 2.07 7.38 1.23"}}, "run_times": ["a search for a fragment's layers with the learned potential PET-MAD (114 atoms): 1,346 s on 16 vCPUs (AMD EPYC).", "anneals by molecular dynamics, and relaxations with a learned potential, and not DFT (102 atoms): 136 s on one shared H100.", "relaxations with a learned potential, and not DFT (102 atoms): 1 s on one shared H100.", "rev-vdW-DF2 relaxation of a slab in our DFT code, 4 runs (102 atoms): 75 to 103 s each on 16 vCPUs (AMD EPYC).", "rev-vdW-DF2 single point on a slab in our DFT code, with a search for lower electronic states, 4 runs (102 to 113 atoms): 47 to 553 s each on 16 vCPUs (AMD EPYC).", "a search for a fragment's poses with the learned potential PET-MAD (107 atoms): 522 s on 16 vCPUs (AMD EPYC).", "a search for a step's saddles with the learned potential PET-MAD, 2 runs (107 to 113 atoms): 3,007 to 3,559 s each on 16 vCPUs (AMD EPYC).", "a search for a fragment's poses among spectators with the learned potential PET-MAD (113 atoms): 273 s on 16 vCPUs (AMD EPYC).", "rev-vdW-DF2 search for a saddle and its ends in our DFT code, with the learned potential PET-MAD choosing the steps (113 atoms): 3,646 s on 16 vCPUs (AMD EPYC).", "r²SCAN+rVV10 single point on a slab in our DFT code, with a search for lower electronic states, 2 runs (102 to 113 atoms): 254 to 536 s each on 16 vCPUs (AMD EPYC, Intel Xeon).", "optB88-vdW single point on a slab in our DFT code, with a search for lower electronic states, 2 runs (102 to 113 atoms): 97 to 131 s each on 16 vCPUs (AMD EPYC).", "RPBE single point on a slab in our DFT code, with a search for lower electronic states, 2 runs (102 to 113 atoms): 74 to 157 s each on 16 vCPUs (AMD EPYC, Intel Xeon).", "rev-vdW-DF2 force constants of an adsorbate by finite differences in our DFT code, 2 runs (113 atoms): 835 to 3,246 s each on 16 vCPUs (AMD EPYC, Intel Xeon)."]}